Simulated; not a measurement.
{"formula": "C3H8CaNO7P", "space_group": "P2_1", "property": "orbital make-up of the electronic states", "method": {"name": "r²SCAN+rVV10, with Löwdin's projections of the states", "program": "our DFT code", "known_error": "In our tests on 61 crystals, our DFT code and VASP agreed within 0.05 eV on a centre and 1 point on a share nine times in ten, but another choice of orbitals often changes a share by 10 to 60% of itself, and typically moves a centre by 0.1 eV, or by 0.3 for an early metal's d and 0.7 for a metal's p."}, "notes": ["Our DFT code projects the states on free atoms' orbitals, made orthogonal by Löwdin's method, and our own script averages over energy, so counts and shares are approximate.", "A shell's centre is the mean energy of the middle 80% of its filled states, over all its element's atoms, and its marks are the means around their 10% and 90% points. Its count includes its share of the bonds, so a formally empty shell has one too.", "What a shell has below the lowest energy that is counted, as in the 2s bands of N, O and F, is left out, so its count can be short.", "Energies are from the valence-band top, and states are counted down to −12 eV. A shell may have gaps between its marks, so its centre is a mean and needn't be a level. Weight in a distant band can pull a mark far out, and the centre too.", "The shares of the highest filled and the lowest empty state are means over any states that are degenerate with them. Those within 0.3 eV can differ, since a flatter band nearby can outweigh that state.", "The rest of the states lies in shells that aren't named, such as most elements' outer s, or in no orbital, as between the atoms. Most metals' empty p shells aren't projected on, so their neighbours' counts and shares take in part of that weight.", "The empty d shell of Ca is projected on for the shares, and not for the counts.", "The d shell of Ca is wide enough to take in part of the neighbours' states, so its weight in the filled states can be too high.", "The remaining notes are on the crystal's structure and ground state.", "The gap in r²SCAN+rVV10 is typically 20 to 30% too narrow, by our tests."], "structure": {"cell": {"a": 5.49, "b": 12.517, "c": 5.684, "beta": 104.91}, "sites": [["Ca", "2a", 0.0508, -0.0031, 0.0412], ["C", "2a", 0.1359, 0.2407, 0.8341], ["C", "2a", 0.2191, 0.207, 0.6104], ["C", "2a", 0.4935, 0.7141, 0.3301], ["P", "2a", 0.367, 0.5508, 0.5766], ["O", "2a", 0.0513, 0.3326, 0.8406], ["O", "2a", 0.1659, 0.1728, 0.0028], ["O", "2a", 0.1805, 0.5026, 0.3567], ["O", "2a", 0.2754, 0.5518, 0.8062], ["O", "2a", 0.3617, 0.9298, 0.8511], ["O", "2a", 0.3738, 0.0002, 0.3904], ["O", "2a", 0.3921, 0.6784, 0.5245], ["N", "2a", 0.0943, 0.2749, 0.3998], ["H", "2a", 0.0973, 0.7713, 0.6231], ["H", "2a", 0.1309, 0.2431, 0.2411], ["H", "2a", 0.1591, 0.125, 0.5643], ["H", "2a", 0.1466, 0.3548, 0.4194], ["H", "2a", 0.3622, 0.9512, 0.6845], ["H", "2a", 0.434, 0.7972, 0.2963], ["H", "2a", 0.417, 0.6678, 0.1638], ["H", "2a", 0.5106, 0.9636, 0.9568]], "relaxed_in": "r²SCAN+rVV10", "starting_structure": "a measured one from the Crystallography Open Database"}, "values": {"filled_shells": {"C 2p": {"electrons_per_atom": 2.4, "centre_eV": -5.31, "lower_mark_eV": -8.8, "upper_mark_eV": -1.7}, "P 3p": {"electrons_per_atom": 1.1, "centre_eV": -4.47, "lower_mark_eV": -7.8, "upper_mark_eV": -2.1}, "O 2p": {"electrons_per_atom": 5.0, "centre_eV": -2.61, "lower_mark_eV": -6.6, "upper_mark_eV": -0.4}, "N 2p": {"electrons_per_atom": 3.9, "centre_eV": -7.0, "lower_mark_eV": -8.8, "upper_mark_eV": -3.7}, "H 1s": {"electrons_per_atom": 0.5, "centre_eV": -5.93, "lower_mark_eV": -9.1, "upper_mark_eV": -2.2}}, "shares_within_0.3_eV_of_the_valence_band_top_percent": {"O 2p": 93, "C 2p": 3, "Ca 3d": 1, "H 1s": 1, "N 2p": 1, "the rest": 1}, "shares_within_0.3_eV_of_the_conduction_band_bottom_percent": {"C 2p": 50, "O 2p": 32, "Ca 3d": 6, "H 1s": 3, "N 2p": 1, "P 3p": 1, "the rest": 8}, "shares_of_the_highest_filled_state_percent": {"O 2p": 98, "the rest": 1}, "shares_of_the_lowest_empty_state_percent": {"C 2p": 48, "O 2p": 28, "Ca 3d": 9, "H 1s": 3, "P 3p": 1, "the rest": 10}}, "ground_state": {"method": "r²SCAN+rVV10", "program": "our DFT code", "energy_above_hull_meV_per_atom": 98, "magnetic_order": "none"}, "run_times": {"this_property": ["Our DFT code, r²SCAN+rVV10 single point with density of states, 2 runs (42 atoms, 75 k-points, 550-point k-mesh for the density of states): 1.8 to 1.9 min each on 16 vCPUs (AMD EPYC).", "Of these, the runs added for the analysis of the shells (methods run: r²SCAN+rVV10) used 29 vCPU-minutes.", "Of these, the runs added for the analysis of the band edges (methods run: r²SCAN+rVV10) used 30 vCPU-minutes.", "A calculation may also rest on runs that weren't added for it."]}}